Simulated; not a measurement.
{"material": "amorphous SiO₂/largely crystalline HfO₂ with an oxide layer of 50% B and 50% Sc, at 10.9×10¹⁴ cations/cm²", "family": "thinner and thicker dipole layers between amorphous silica and largely crystalline hafnia", "design": {"dopant": "Sc", "codopant": "B", "share": 50, "cations": 12}, "added_cations_1e14_per_cm2": {"B": 5.44, "Sc": 5.44}, "method": "Learned potentials made this structure. NEP89 quenched the two films, and PET-MAD relaxed them, and then, with every mass set to 25 u, melted the middle of the stack at 5000 K, held it at 3200 K for 4.5 ps, cooled it to 1400 K in 9 ps and then to 100 K, and relaxed it. r²SCAN at 500 eV (PAW, Γ point, dipole correction) then relaxed it for up to 12 steps, towards 0.12 eV/Å. Atoms tagged 0 stayed where the potentials put them, and those tagged 2 moved as one body. The undoped stacks' and crystalline oxides' values were calculated beforehand in the DFT code, with the same PAW files. A threshold shift is the vacuum step of a blank, which is the same stack with a layer of HfO₂, less this stack's. The blank's layer has as many cations as this one. What HSE06 adds to the blank is taken from a blank with eight. No cell was tested for whether bonds still join the silica to the hafnia.", "check_against_measurements": "At this dose the method failed its check. With La, Al and Y, mean shifts from the blank were 0.37 V off, where predicting no shift gives 0.29, though the three came out in the measured order. From the stack with no layer, which wasn't the check's zero, they were 0.20 V off. The measured values were interpolated or scaled from other doses, and the other elements and quantities are unchecked at this one. No measured shift was compared for B. Measured with Sc alone, in other stacks: −0.05 V for a whole film of its oxide, with fixed charge taken out (Adachi et al., ECS Transactions 11(4), 157, 2007).", "limits": "There is no silicon channel, gate metal or fixed charge, and the layer was put at the interface by hand. The potentials have no explicit long-range electrostatics. PET-MAD's energies favour large dipoles more than r²SCAN's do, so it probably exaggerates differences between layers. The slab's free faces can set its gap. The melt's height is fixed by an assumed volume for each oxide, which the added thickness mostly repeats.", "note": "This is one small glass. Its step scatters from glass to glass by 0.6 to 1.2 V, depending on the layer, so only the mean of many is a prediction. A state's shares are as the DFT code divides it among the atoms, and another division would give other shares.", "zero_of_the_shifts": "The blank only adds HfO₂ to HfO₂, which should shift nothing, yet its vacuum step lies 0.41 ± 0.05 V from that of the stack with no layer, for an unknown cause. So the zero of these shifts is unsure by about that much, and those from the blank were mostly more negative than the measured ones. This layer's mean shift is negative from the blank and positive from the stack with no layer, so the calculation doesn't show which way it moves a threshold.", "threshold_shift_of_all_cells_V": {"mean": -0.246, "standard_error": 0.081, "cells": 127, "mean_from_the_stack_with_no_layer": 0.161}, "r2SCAN": {"vacuum_step_hafnia_less_silica_eV": 0.141, "slab_gap_eV": 3.938, "highest_filled_state_shares": {"Si": 0.0, "O": 0.96, "Hf": 0.04, "Sc": 0.0, "B": 0.0}, "lowest_empty_state_shares": {"Si": 0.25, "O": 0.66, "Hf": 0.03, "Sc": 0.05, "B": 0.01}, "threshold_shift_V": -2.112, "largest_force_left_eV_per_angstrom": 0.066, "dopants": {"B": {"effective_coordination_number": 3.14, "oxygen_bond_angstrom": 1.392, "share_of_its_oxygens_on_Si": 0.0, "share_of_its_oxygens_on_Hf": 0.59}, "Sc": {"effective_coordination_number": 4.63, "oxygen_bond_angstrom": 2.075, "share_of_its_oxygens_on_Si": 0.04, "share_of_its_oxygens_on_Hf": 0.72}}, "Si_O_Si_bridges": 48, "oxygens_on_one_Si": 0, "O_O_bonds": 0}, "structure_from_the_learned_potentials": {"cell_angstrom": [10.5, 10.5, 30.0], "elements": "Si O Si O O Si Si O Si O O O O Si O Si O O O O Si O Si O O Si Si Si O O O O Si O O Si O O O Si O O O Si O Si O O O O O O O Si Si O O O O O O O Si Si Si O Si O O Si O O O Hf O O O Hf Hf O Hf O O O O O O O O O O Hf O O O Hf O O O Hf O O O O O Hf O O O Hf O Hf O Hf Hf O Hf O O O O O Hf Hf O Hf Hf O O O Hf O Hf Hf O O Hf O O O Hf O Hf Hf Sc O B B O O O B O O O B O O O O Sc O Sc O Sc Sc B O O B Sc O O O", "tags": "000011000110111111111010000111101010110101001101010011001110000000001100122111212212122122211111112122112221221221221211122211112212211221222111111111111111111111111111111111", "positions_angstrom": [[4.75, 7.036, 8.777], [2.42, 5.132, 6.031], [0.911, 1.338, 6.296], [9.968, 1.146, 5.527], [8.351, 0.705, 12.188], [7.34, 5.638, 9.428], [4.015, 5.354, 6.409], [6.361, 6.863, 8.987], [9.177, 10.267, 5.96], [10.27, 8.121, 10.029], [6.997, 2.887, 12.118], [8.077, 5.046, 8.13], [1.997, 3.869, 12.652], [4.27, 0.688, 11.169], [6.379, 4.654, 10.31], [0.166, 8.256, 11.611], [3.124, 4.435, 10.378], [9.658, 7.226, 12.391], [4.539, 0.79, 9.57], [2.155, 8.83, 9.402], [1.76, 4.689, 9.526], [4.184, 5.686, 8.018], [2.945, 8.463, 10.762], [8.884, 2.545, 8.242], [4.571, 6.675, 5.62], [6.017, 2.934, 6.384], [1.333, 4.062, 6.624], [7.019, 1.374, 11.546], [1.768, 7.843, 11.754], [4.786, 4.296, 12.4], [3.487, 9.812, 11.473], [9.097, 10.41, 7.6], [0.501, 3.625, 12.003], [2.568, 8.235, 5.64], [3.52, 2.052, 11.626], [8.727, 3.839, 7.268], [0.049, 9.812, 12.077], [5.67, 0.604, 11.997], [7.56, 3.459, 6.179], [8.887, 5.84, 11.999], [10.188, 4.301, 6.631], [7.399, 5.44, 12.644], [1.618, 2.688, 5.79], [0.97, 7.788, 8.992], [1.44, 6.246, 9.209], [9.876, 0.705, 11.603], [4.386, 8.223, 7.716], [0.109, 2.056, 12.121], [6.209, 0.022, 7.636], [9.82, 0.733, 10.009], [0.701, 8.116, 7.458], [10.209, 9.089, 5.439], [0.566, 4.05, 10.435], [3.392, 3.67, 11.787], [6.171, 10.5, 6.006], [0.667, 1.459, 7.896], [8.595, 5.957, 10.419], [7.037, 1.288, 9.914], [4.112, 7.423, 10.254], [5.818, 1.536, 5.544], [7.659, 10.104, 5.43], [1.819, 3.884, 8.146], [4.148, 8.184, 6.094], [5.887, 1.155, 8.745], [1.2, 8.951, 6.154], [4.926, 4.071, 5.991], [9.696, 1.158, 8.486], [5.078, 9.391, 5.504], [1.007, 5.545, 18.546], [6.354, 4.355, 11.91], [1.77, 10.483, 6.166], [5.759, 2.565, 7.954], [9.252, 9.272, 14.656], [4.317, 2.477, 24.146], [0.316, 9.481, 22.558], [3.181, 2.701, 20.135], [9.354, 2.805, 20.038], [5.97, 9.5, 20.25], [6.983, 7.727, 23.043], [5.572, 8.215, 15.86], [4.319, 5.976, 24.145], [3.174, 0.728, 24.568], [10.337, 4.378, 16.434], [5.616, 7.725, 24.515], [9.232, 5.833, 19.909], [0.319, 5.979, 22.557], [5.567, 9.48, 22.559], [10.204, 0.54, 19.466], [0.364, 4.227, 24.512], [8.093, 2.477, 22.754], [8.095, 5.977, 22.752], [0.658, 6.137, 20.426], [6.991, 7.674, 20.745], [0.503, 8.715, 16.183], [6.43, 6.067, 18.751], [5.319, 6.114, 20.456], [7.661, 9.592, 18.987], [1.776, 0.571, 20.976], [8.423, 4.227, 24.565], [8.115, 7.38, 18.869], [5.564, 2.478, 22.559], [3.175, 7.728, 24.567], [6.092, 1.138, 18.085], [1.628, 7.792, 20.942], [0.314, 2.476, 22.555], [9.568, 2.476, 24.142], [3.172, 4.228, 24.57], [0.08, 1.996, 15.001], [5.614, 4.226, 24.515], [9.571, 9.476, 24.146], [5.158, 3.323, 18.514], [9.568, 5.976, 24.143], [0.367, 0.728, 24.514], [5.121, 2.371, 20.435], [1.732, 4.227, 23.042], [2.845, 9.478, 22.755], [0.803, 2.218, 20.377], [5.567, 5.977, 22.558], [6.917, 0.963, 20.722], [4.405, 8.083, 20.667], [3.606, 5.634, 19.7], [8.425, 0.729, 24.57], [4.319, 9.477, 24.144], [6.982, 0.727, 23.044], [6.856, 6.14, 15.654], [0.353, 9.852, 17.95], [6.443, 4.654, 17.251], [4.397, 0.309, 20.38], [2.842, 2.478, 22.757], [2.846, 5.976, 22.755], [1.165, 2.813, 16.374], [5.615, 0.729, 24.517], [1.731, 0.726, 23.04], [2.878, 9.392, 20.41], [10.087, 7.979, 18.502], [8.094, 9.478, 22.762], [1.734, 7.727, 23.041], [0.89, 2.958, 18.404], [8.425, 7.724, 24.569], [0.366, 7.728, 24.514], [6.981, 4.227, 23.041], [3.796, 10.126, 16.399], [9.574, 4.245, 18.524], [8.274, 1.269, 19.044], [8.763, 5.244, 15.383], [9.861, 6.953, 15.217], [6.662, 7.424, 16.093], [6.847, 2.464, 15.641], [6.075, 4.193, 20.886], [2.575, 6.662, 16.42], [7.576, 3.607, 15.39], [9.987, 8.355, 15.28], [9.846, 4.632, 12.616], [7.166, 1.18, 15.371], [2.638, 4.239, 16.472], [3.128, 0.665, 16.931], [1.717, 0.787, 16.952], [1.28, 4.264, 20.873], [5.672, 2.8, 16.325], [9.148, 0.431, 17.178], [3.865, 8.29, 17.084], [2.238, 9.127, 18.526], [0.571, 6.716, 16.952], [4.593, 5.519, 16.833], [9.124, 0.686, 15.188], [6.471, 9.84, 17.081], [5.172, 2.152, 17.572], [3.763, 1.78, 17.418], [7.917, 3.145, 18.051], [3.295, 5.469, 16.491], [2.9, 4.099, 18.8], [7.6, 8.054, 16.924], [5.248, 8.926, 18.4], [8.515, 5.658, 17.448]]}, "structure_after_r2SCAN": {"cell_angstrom": [10.5, 10.5, 30.0], "elements": "Si O Si O O Si Si O Si O O O O Si O Si O O O O Si O Si O O Si Si Si O O O O Si O O Si O O O Si O O O Si O Si O O O O O O O Si Si O O O O O O O Si Si Si O Si O O Si O O O Hf O O O Hf Hf O Hf O O O O O O O O O O Hf O O O Hf O O O Hf O O O O O Hf O O O Hf O Hf O Hf Hf O Hf O O O O O Hf Hf O Hf Hf O O O Hf O Hf Hf O O Hf O O O Hf O Hf Hf Sc O B B O O O B O O O B O O O O Sc O Sc O Sc Sc B O O B Sc O O O", "tags": "000011000110111111111010000111101010110101001101010011001110000000001100122111212212122122211111112122112221221221221211122211112212211221222111111111111111111111111111111111", "positions_angstrom": [[4.75, 7.036, 8.777], [2.42, 5.132, 6.031], [0.911, 1.338, 6.296], [9.968, 1.146, 5.527], [8.3, 0.637, 12.152], [7.332, 5.634, 9.441], [4.015, 5.354, 6.409], [6.361, 6.863, 8.987], [9.177, 10.267, 5.96], [10.266, 8.099, 10.028], [6.993, 2.85, 12.033], [8.077, 5.046, 8.13], [1.956, 3.853, 12.611], [4.241, 0.679, 11.147], [6.345, 4.653, 10.297], [0.158, 8.217, 11.618], [3.108, 4.432, 10.368], [9.698, 7.164, 12.408], [4.531, 0.79, 9.549], [2.153, 8.827, 9.397], [1.748, 4.688, 9.522], [4.184, 5.686, 8.018], [2.936, 8.45, 10.762], [8.884, 2.545, 8.242], [4.571, 6.675, 5.62], [6.017, 2.934, 6.384], [1.333, 4.062, 6.624], [6.999, 1.334, 11.496], [1.762, 7.82, 11.735], [4.756, 4.245, 12.372], [3.462, 9.806, 11.455], [9.097, 10.41, 7.6], [0.473, 3.587, 11.955], [2.568, 8.235, 5.64], [3.479, 2.034, 11.59], [8.727, 3.839, 7.268], [0.002, 9.764, 12.097], [5.649, 0.583, 11.947], [7.56, 3.459, 6.179], [8.862, 5.8, 12.079], [10.188, 4.301, 6.631], [7.348, 5.334, 12.715], [1.618, 2.688, 5.79], [0.97, 7.788, 8.992], [1.438, 6.244, 9.189], [9.852, 0.671, 11.626], [4.386, 8.223, 7.716], [0.12, 2.015, 12.099], [6.209, 0.022, 7.636], [9.812, 0.725, 10.015], [0.701, 8.116, 7.458], [10.209, 9.089, 5.439], [0.544, 4.027, 10.391], [3.353, 3.646, 11.772], [6.171, 10.5, 6.006], [0.667, 1.459, 7.896], [8.52, 5.963, 10.5], [7.055, 1.259, 9.872], [4.105, 7.416, 10.244], [5.818, 1.536, 5.544], [7.659, 10.104, 5.43], [1.819, 3.884, 8.146], [4.148, 8.184, 6.094], [5.887, 1.155, 8.745], [1.2, 8.951, 6.154], [4.926, 4.071, 5.991], [9.696, 1.158, 8.486], [5.078, 9.391, 5.504], [-0.174, 5.141, 18.242], [6.309, 4.299, 11.882], [1.77, 10.483, 6.166], [5.759, 2.565, 7.954], [8.119, 8.863, 14.293], [3.13, 2.02, 23.883], [-0.87, 9.023, 22.295], [2.006, 2.249, 19.812], [8.204, 2.373, 19.709], [4.79, 9.051, 20.006], [5.796, 7.27, 22.78], [4.226, 7.741, 15.617], [3.133, 5.518, 23.882], [1.987, 0.27, 24.305], [9.08, 3.936, 16.144], [4.429, 7.268, 24.252], [8.103, 5.443, 19.619], [-0.868, 5.522, 22.294], [4.381, 9.022, 22.296], [9.018, 0.092, 19.182], [-0.823, 3.77, 24.249], [6.906, 2.02, 22.491], [6.909, 5.52, 22.489], [-0.465, 5.653, 20.17], [5.817, 7.237, 20.47], [-0.639, 8.33, 15.845], [5.234, 5.635, 18.494], [4.126, 5.666, 20.206], [6.434, 9.18, 18.682], [0.59, 0.12, 20.699], [7.237, 3.77, 24.302], [6.921, 6.97, 18.571], [4.378, 2.021, 22.296], [1.989, 7.271, 24.304], [4.878, 0.712, 17.779], [0.448, 7.34, 20.67], [-0.873, 2.019, 22.292], [8.382, 2.019, 23.879], [1.986, 3.77, 24.307], [-1.05, 1.544, 14.672], [4.428, 3.769, 24.252], [8.385, 9.019, 23.883], [4.021, 2.889, 18.272], [8.381, 5.519, 23.88], [-0.82, 0.271, 24.252], [3.946, 1.916, 20.194], [0.545, 3.77, 22.779], [1.659, 9.021, 22.492], [-0.338, 1.789, 20.087], [4.381, 5.519, 22.295], [5.734, 0.532, 20.429], [3.216, 7.622, 20.432], [2.414, 5.13, 19.482], [7.239, 0.272, 24.307], [3.132, 9.02, 23.881], [5.795, 0.27, 22.781], [5.557, 5.704, 15.419], [-0.83, 9.465, 17.644], [5.25, 4.231, 17.015], [3.216, -0.146, 20.143], [1.656, 2.021, 22.494], [1.659, 5.519, 22.492], [-0.057, 2.419, 16.073], [4.429, 0.272, 24.254], [0.545, 0.269, 22.777], [1.693, 8.941, 20.164], [8.854, 7.609, 18.11], [6.907, 9.02, 22.499], [0.547, 7.27, 22.778], [-0.258, 2.557, 18.111], [7.238, 7.267, 24.306], [-0.821, 7.271, 24.251], [5.794, 3.77, 22.778], [2.725, 9.794, 16.218], [8.404, 3.842, 18.242], [7.101, 0.842, 18.737], [7.527, 4.909, 15.133], [8.694, 6.562, 14.916], [5.346, 6.993, 15.845], [5.693, 2.086, 15.339], [4.897, 3.743, 20.632], [1.385, 6.262, 16.12], [6.399, 3.241, 15.084], [8.851, 7.965, 14.949], [9.8, 4.547, 12.553], [6.026, 0.82, 15.026], [1.35, 3.846, 15.959], [1.974, 0.322, 16.674], [0.575, 0.375, 16.669], [0.093, 3.792, 20.628], [4.519, 2.396, 16.044], [8.034, 0.08, 16.866], [2.552, 7.913, 16.875], [1.051, 8.691, 18.248], [-0.626, 6.329, 16.681], [3.277, 4.954, 16.711], [7.973, 0.272, 14.864], [5.097, 9.402, 16.81], [4.008, 1.76, 17.286], [2.571, 1.482, 17.111], [6.719, 2.762, 17.764], [2.042, 5.035, 16.173], [1.863, 3.623, 18.421], [6.289, 7.65, 16.633], [3.993, 8.458, 18.176], [7.334, 5.295, 17.175]]}, "run_times": ["melt and quench of 2 cells with the learned potential PET-MAD, 64 runs (174 atoms): 3,039 to 5,379 s each on 4 vCPUs (AMD EPYC).", "r²SCAN relaxation, 127 runs (174 atoms): 98 to 826 s each on 16 vCPUs (AMD EPYC, Intel Xeon).", "HSE06 single point, 4 runs (174 atoms): 584 to 919 s each on 16 vCPUs (AMD EPYC, Intel Xeon)."]}